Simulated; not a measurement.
{"formula": "ScGeSbO6", "space_group": "P4_2nm", "property": "point defect", "of": {"defect": "W on Sb's site"}, "method": {"name": "HSE06 supercell at one k-point, with the atoms held where r²SCAN left them after a search in PBEsol, and corrected for its size", "program": "VASP 6.6.1, with our DFT code for the band gap and the permittivities, and pydefect 0.10.1 for the correction"}, "notes": ["Charges from +1 to −1 were calculated, in a supercell of 90 atoms whose images lie 10.3 Å apart. There, at one mean-value k-point, away from Γ, VASP relaxed ten defect structures with PBEsol, and then, with r²SCAN, the best at each charge that the defect held. A relaxation stops, often at its first step in the second functional, once it is predicted to gain under 4 meV more in the first or 8 meV in the second, and that gain is counted. One that runs out of steps may have up to 50 meV left. The size correction (after Kumagai and Oba) uses a static permittivity of 12.4 to 14.9 by axis.", "Where W has a partly filled d or f shell, its levels are less sure, since its structures and spins come from semilocal functionals, and a hybrid too can misplace such a shell.", "Only the nearest neighbours are listed, so longer bonds may be left out.", "The remaining notes are on the crystal's structure and ground state.", "The gap in r²SCAN is typically 20 to 30% too narrow, by our tests."], "caution": "Some of these results are doubtful; see the notes after them.", "structure": {"cell": {"a": 4.631, "c": 9.16}, "sites": [["Sc", "2a", 0, 0, 0], ["Ge", "2a", 0, 0, 0.332], ["Sb", "2a", 0, 0, 0.6668], ["O", "4c", 0.184, 0.184, 0.4934], ["O", "4c", 0.1955, 0.1955, 0.1784], ["O", "4c", 0.2069, 0.2069, 0.8257]], "relaxed_in": "r²SCAN", "starting_structure": "a calculated one from the Alexandria database"}, "values": {"host_band_gap_eV": 3.79, "stable_charges": [1, 0], "transition_levels": [{"charges": "+1/0", "above_valence_band_eV": 2.64, "below_conduction_band_eV": 1.15}]}, "ground_state": {"method": "r²SCAN", "program": "our DFT code", "energy_above_hull_meV_per_atom": 48, "magnetic_order": "none"}, "notes_on_the_results": {"notes": ["VASP then ran HSE06 on three of the defect's structures and on the perfect cell, with the atoms held. Those are the states that were stable in r²SCAN or might become so, with any other spin that lay lowest in PBEsol but that neither of the two could hold, and the hybrid hasn't tested any other charge. The valence-band top is the perfect cell's highest level, moved by r²SCAN's step from its k-point to the true top, and the gap of 3.8 eV is HSE06's by our DFT code. These values leave out spin–orbit coupling, which hardly changes the ground state's gap.", "As the Fermi level rises through the gap, the defect's charge goes from +1 to 0. (+1/0) lies 2.64 eV above the valence-band top and 1.15 eV below the conduction-band bottom. No negative state was found to be stable in the gap (though the crossing (0/−1) lies only 0.13 eV inside the conduction band).", "Counting from the valence-band top, the study from r²SCAN's energies, in the same gap, has (+1/0) at 2.81 eV.", "At a charge of +1, it has 6 O at 1.88 to 1.97 Å, where Sb had 6 O at 1.99 Å. At a charge of 0, with one unpaired electron and 81% of the atoms' spin on one W, it has 6 O at 1.95 to 2.02 Å, where Sb had 6 O at 1.99 Å.", "HSE06 often makes so wide a gap too narrow, by a few tenths of an eV or, in the widest, by over 2 eV, so levels may lie further from one edge or both than is given, and one just inside the true gap may be missed.", "The remaining notes are on the crystal's structure and ground state.", "The crystal lies 48 meV per atom above another structure of this formula, one from our own calculations in space group P321."], "on_the_method": {"known_error": "Twenty donors' levels were 0.13 eV from measured ones on average, but the eight deeper than 0.1 eV were 0.3 off and the worst 1.2."}}, "run_times": {"this_property": ["Our DFT code, r²SCAN single point (18 atoms, 75 k-points): 6 s on 4 vCPUs (AMD EPYC).", "Our DFT code, HSE06 single point (18 atoms, 75 k-points): 30 s on 16 vCPUs (AMD EPYC).", "Our DFT code, r²SCAN single point with band energies (18 atoms, 128 k-points, bands at 4 k-points): 9 s on 4 vCPUs (AMD EPYC).", "Our DFT code, r²SCAN DFPT Γ-point phonons, permittivity and Born charges with their ground state (18 atoms, 64 k-points, further k-points of its own for the field's response): 41 s on 16 vCPUs (AMD EPYC).", "pydefect, finite-size charge corrections, 12 runs: 2 s each on 4 vCPUs, summing to 24 s.", "Its runs, timed or not, include those on the perfect crystal, and the semilocal search for the defect's structures."]}}